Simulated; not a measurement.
{"material": "HfO2 with Ti on 6.25% of the cation sites, as a (111) film at -3% biaxial strain", "wanted": "its permittivity, stiffness and piezoelectric constants", "series": ["Fluorite oxides with 2 Ti on cation sites, in a cell of 32 formula units, as a (111) film at -3% strain: the host changes", "HfO2 with 2 X on cation sites, in a cell of 32 formula units, as a (111) film at -3% strain: the element X changes", "HfO2 with 2 Ti on cation sites, in a cell of 32 formula units, as a (111) film: the strain changes"], "method": "Plane-wave PAW DFT in our DFT code, at 0 K, in a neutral periodic cell of 32 formula units, Hf30Ti2O64, with a smooth cutoff centred at 570 eV (510 in HSE06). Structures were searched with the learned potential PET-MAD, and relaxed on the forces of r²SCAN+rVV10. The cations are in one fixed quasi-random arrangement. The search for the tetragonal phase leans against forms in which Hf and Zr lose their eighth bond, so such a form can lie lower. The film is a bulk cell with no surfaces, whose plane is held at this strain from the same composition's stress-free polar phase (positive is tensile). It can stretch and shear out of that plane. The other phases are clamped to that plane, each in the lowest of the orientations that fit it best. One that wasn't found may last in an orientation that fits less well. Values in r²SCAN, PBEsol and LDA are each relaxed again in that functional, on its own lattice. Gaps are between the last filled and the first empty level on four k-points that include Γ, after a search for lower electronic states, and HSE06's are on the r²SCAN+rVV10 structures. Optical permittivities and Born charges are by perturbation theory, on k-points that our DFT code refines. The ions' harmonic response, the stiffness and the Berry phases are by finite differences on the k-point (¼, ¼, ¼).", "definitions": "Permittivities are relative and at fixed strain, stiffnesses are at fixed field, and piezoelectric constants are the proper ones. All are those of one domain, with no part from moving walls, hopping defects or a change of phase. Axes 1, 2 and 3 are x, y and z, which lie along or near each cell's a, b and c. In the polar phase a is the long axis, and c points along the polarisation as counted from the fluorite structure. The tetragonal phase has a cell like the fluorite's, and its fourfold axis is that of its largest shift, which is usually a. d33f is along the normal of the film, with the plane across it clamped. A mean is a third of the trace. Stiffnesses are the slopes of the stress in the strained state, and C13 is that of σ3. The effective polar frequency is that at which one vibration with all the Born charges' strength would give the ions' part of the permittivity. The shifts are means along axis 3, for a field or a strain along it, and linearity is tested only there. Coordinations are Hoppe's effective ones.", "known_errors": ["Mean errors of r²SCAN+rVV10 against measurements at room temperature, with marks that were set beforehand: monoclinic and polar fluorites' static permittivity, 17% on 4 values (mark 25%); bulk yttria-stabilised zirconia's static permittivity, 21% on 4 values (mark 20%) and 44% on 1 change with doping, which misses; doped tetragonal and cubic films' static permittivity, 41% on 6 values (mark 25%), which misses; yttria-stabilised zirconia's optical permittivity, 9% on 1 value (mark 10%).", "For HfO2 and its alloys alone, the sizes were off by these amounts: static permittivity −31 to +145% (8 values).", "For ZrO2 and its alloys alone, the sizes were off by these amounts: static permittivity −11 to +27% (6 values); optical permittivity +9% (1 value).", "Laboratories differ by up to about half on these permittivities. Stiffnesses, piezoelectric constants, strained films and uncompensated vacancies weren't checked against measurements.", "Against denser k-meshes, in one or two doped cells, the semilocal permittivities, stiffnesses and e33 moved by 0.2% at most, and the shears' e by under 2%, but the one k-point splits tetragonal HfO2's two equal principal values by up to 6%.", "In 16 polar cells VASP, along our DFT code's patterns of shifts, differed on average by 2.9% in the ions' part of ε33, 3.7% in e33 and 0.6% in C33.", "In 3 doped hafnias, the standard deviation between two or three quasi-random arrangements was 0 to 2% in the monoclinic phase's mean static permittivity, 1 to 5% in the polar one's, 18 to 39% in the tetragonal one's and 7 to 43% in e33.", "In 5 doped zirconias, the standard deviation between two or three quasi-random arrangements was 0 to 1% in the monoclinic phase's mean static permittivity, 1 to 10% in the polar one's, 2 to 7% in the tetragonal one's and 3 to 32% in e33."], "doubts": ["Some of these results are doubtful; see the notes after them."], "phases": {"polar orthorhombic (Pca2₁)": {"mean_static_permittivity": {"r²SCAN+rVV10": 21.1, "r²SCAN": 21.7, "PBEsol": 22.3, "LDA": 21.2}, "static_permittivity_normal_to_the_film": {"r²SCAN+rVV10": 23.4, "r²SCAN": 24.2, "PBEsol": 24.8, "LDA": 23.3}, "static_permittivity_11_22_33": {"r²SCAN+rVV10": [18.7, 22.3, 22.1], "r²SCAN": [19.2, 23.2, 22.6], "PBEsol": [19.9, 24.2, 22.8], "LDA": [18.9, 23.0, 21.6]}, "mean_optical_permittivity": {"r²SCAN+rVV10": 4.9, "r²SCAN": 4.87, "PBEsol": 5.32, "LDA": 5.35}, "e33_C_per_m2": {"r²SCAN+rVV10": -2.05, "r²SCAN": -1.8, "PBEsol": -1.95, "LDA": -2.21}, "e31_C_per_m2": {"r²SCAN+rVV10": -1.23, "r²SCAN": -1.43, "PBEsol": -1.2, "LDA": -1.0}, "e32_C_per_m2": {"r²SCAN+rVV10": -1.77, "r²SCAN": -1.74, "PBEsol": -1.7, "LDA": -1.68}, "e15_C_per_m2": {"r²SCAN+rVV10": -0.16, "r²SCAN": -0.2, "PBEsol": -0.16, "LDA": -0.11}, "e24_C_per_m2": {"r²SCAN+rVV10": 0.79, "r²SCAN": 0.81, "PBEsol": 0.84, "LDA": 0.84}, "d33f_pm_per_V": {"r²SCAN+rVV10": -2.51, "r²SCAN": -2.81, "PBEsol": -2.5, "LDA": -2.19}, "C11_C22_C33_GPa": {"r²SCAN+rVV10": [478, 437, 402], "r²SCAN": [458, 436, 413], "PBEsol": [455, 416, 386], "LDA": [492, 436, 391]}, "C23_C13_C12_GPa": {"r²SCAN+rVV10": [146, 150, 202], "r²SCAN": [146, 142, 189], "PBEsol": [142, 147, 194], "LDA": [151, 164, 217]}, "C44_C55_C66_GPa": {"r²SCAN+rVV10": [100, 111, 154], "r²SCAN": [97, 104, 148], "PBEsol": [92, 102, 144], "LDA": [97, 113, 156]}, "gap_eV": {"r²SCAN+rVV10": 3.46, "r²SCAN": 3.43, "PBEsol": 3.05, "LDA": 3.07, "HSE06": 4.75}, "lattice_constants_A": {"r²SCAN+rVV10": [5.151, 4.945, 4.978], "r²SCAN": [5.167, 4.958, 4.996], "PBEsol": [5.148, 4.946, 4.978], "LDA": [5.103, 4.905, 4.932]}, "what_explains_them_in_r²SCAN+rVV10": {"angles_deg": [87.8, 87.9, 88.0], "volume_per_cation_site_A3": 31.64, "density_g_per_cm3": 10.62, "by_element": {"Ti": {"coordination": 6.3, "bond_A": 2.012, "bader_charge_e": 2.36, "mean_born_charge_e": 5.15, "shift_against_O_pm_per_MV_per_cm": 0.66, "shift_against_O_pm_per_percent_of_strain": -0.87}, "Hf": {"coordination": 6.8, "bond_A": 2.106, "bader_charge_e": 2.72, "mean_born_charge_e": 5.23, "shift_against_O_pm_per_MV_per_cm": 0.68, "shift_against_O_pm_per_percent_of_strain": -1.36}, "O": {"coordination": 3.4, "bond_A": 2.098, "bader_charge_e": -1.35, "mean_born_charge_e": -2.61}}, "mean_stress_in_the_plane_GPa": -14.2, "anions'_mean_polar_shift_A": 0.309, "effective_polar_frequency_per_cm": 325, "ions'_part_of_the_permittivity_33": {"linear": 17.3, "between fields of ±1 MV/cm": 17.3}, "with_the_ions_clamped": {"e33_C_per_m2": 0.64, "C33_GPa": 488}, "ions'_part_of_e33_C_per_m2": {"linear": -2.69, "between strains of ±0.5%": -2.7}}}, "tetragonal (P4₂/nmc)": {"orientation": "It has its fourfold axis at about 55° to the film's normal.", "mean_static_permittivity": {"r²SCAN+rVV10": 39.5, "r²SCAN": 35.5, "PBEsol": 47.3}, "static_permittivity_normal_to_the_film": {"r²SCAN+rVV10": 48.0, "r²SCAN": 33.7, "PBEsol": 61.7}, "static_permittivity's_principal_values": {"r²SCAN+rVV10": [15.5, 38.6, 64.2], "r²SCAN": [15.5, 43.3, 47.8], "PBEsol": [16.4, 42.7, 82.7]}, "mean_optical_permittivity": {"r²SCAN+rVV10": 4.7, "r²SCAN": 4.66, "PBEsol": 5.09, "LDA": 5.13}, "gap_eV": {"r²SCAN+rVV10": 3.77, "r²SCAN": 3.76, "PBEsol": 3.37, "LDA": 3.37, "HSE06": 5.07}, "lattice_constants_A": {"r²SCAN+rVV10": [5.291, 5.06, 5.073], "r²SCAN": [5.329, 5.074, 5.09], "PBEsol": [5.295, 5.063, 5.077], "LDA": [5.221, 5.018, 5.031]}, "share_of_Hf_and_Zr_with_eight_bonds_of_those_that_vacancies_allow": {"r²SCAN+rVV10": 0.23, "r²SCAN": 0.2, "PBEsol": 0.27, "LDA": 0.33}, "no_value": {"LDA": "It has a vibration that is unstable or too flat to judge, so nothing is given in which the ions move."}, "what_explains_them_in_r²SCAN+rVV10": {"angles_deg": [85.5, 85.4, 85.3], "volume_per_cation_site_A3": 33.64, "density_g_per_cm3": 9.986, "by_element": {"Ti": {"coordination": 4.6, "bond_A": 1.917, "bader_charge_e": 2.34, "mean_born_charge_e": 5.08, "shift_against_O_pm_per_MV_per_cm": 10.89}, "Hf": {"coordination": 6.3, "bond_A": 2.117, "bader_charge_e": 2.73, "mean_born_charge_e": 5.12, "shift_against_O_pm_per_MV_per_cm": 9.65}, "O": {"coordination": 3.1, "bond_A": 2.103, "bader_charge_e": -1.35, "mean_born_charge_e": -2.56}}, "mean_stress_in_the_plane_GPa": 0.4, "anions'_mean_tetragonal_shift_along_a_b_c_A": [0.35, 0.0, 0.05], "effective_polar_frequency_per_cm": 211, "ions'_part_of_the_permittivity_33": {"linear": 49.0, "between fields of ±1 MV/cm": 207.4}}}, "monoclinic (P2₁/c)": {"orientation": "It has its long axis (when stress-free) at about 55° to the film's normal, its twofold axis at about 55° to the film's normal and the normal within its acute angle.", "mean_static_permittivity": {"r²SCAN+rVV10": 21.2, "r²SCAN": 20.7, "PBEsol": 22.6}, "static_permittivity_normal_to_the_film": {"r²SCAN+rVV10": 19.5, "r²SCAN": 19.5, "PBEsol": 21.4}, "static_permittivity's_principal_values": {"r²SCAN+rVV10": [14.9, 20.0, 28.7], "r²SCAN": [14.9, 20.1, 27.1], "PBEsol": [15.6, 20.8, 31.3]}, "mean_optical_permittivity": {"r²SCAN+rVV10": 4.68, "r²SCAN": 4.65, "PBEsol": 5.07}, "gap_eV": {"r²SCAN+rVV10": 3.69, "r²SCAN": 3.7, "PBEsol": 3.26, "HSE06": 5.0}, "lattice_constants_A": {"r²SCAN+rVV10": [4.996, 5.111, 5.315], "r²SCAN": [5.008, 5.126, 5.335], "PBEsol": [4.997, 5.112, 5.317]}, "no_value": {"LDA": "It relaxed to a structure nearer to the tetragonal phase. It ended 0.35 Å rms from the pure tetragonal phase, with 0 atoms over 0.7 Å from its sites, and 41% of the way to the monoclinic phase."}, "what_explains_them_in_r²SCAN+rVV10": {"angles_deg": [82.5, 86.0, 87.9], "volume_per_cation_site_A3": 33.54, "density_g_per_cm3": 10.018, "by_element": {"Ti": {"coordination": 5.2, "bond_A": 1.949, "bader_charge_e": 2.36, "mean_born_charge_e": 5.21, "shift_against_O_pm_per_MV_per_cm": 0.86}, "Hf": {"coordination": 6.4, "bond_A": 2.101, "bader_charge_e": 2.72, "mean_born_charge_e": 5.17, "shift_against_O_pm_per_MV_per_cm": 0.4}, "O": {"coordination": 3.2, "bond_A": 2.094, "bader_charge_e": -1.35, "mean_born_charge_e": -2.59}}, "mean_stress_in_the_plane_GPa": -6.8, "effective_polar_frequency_per_cm": 312, "ions'_part_of_the_permittivity_33": {"linear": 11.2, "between fields of ±1 MV/cm": 11.2}}}}, "changes": {"from": "HfO2 with Ti on 6.25% of the cation sites, as a (111) film at 0% biaxial strain", "the polar phase's static permittivity normal to the film": {"r²SCAN+rVV10": 0.6, "r²SCAN": 0.5, "PBEsol": 0.6, "LDA": 0.5, "methods_agree_on_the_sign": "yes"}, "the polar phase's e33, in C/m²": {"r²SCAN+rVV10": -0.46, "r²SCAN": -0.16, "PBEsol": -0.44, "LDA": -0.67, "methods_agree_on_the_sign": "yes"}, "the polar phase's d33 with its plane clamped, in pm/V": {"r²SCAN+rVV10": -1.07, "r²SCAN": -0.89, "PBEsol": -1.23, "LDA": -1.25, "methods_agree_on_the_sign": "yes"}, "the tetragonal phase's static permittivity normal to the film, with its fourfold axis at about 55° to the film's normal": {"r²SCAN+rVV10": 6.5, "r²SCAN": -7.4, "PBEsol": 18.9, "methods_agree_on_the_sign": "no", "note": "In at least one method the other case's tetragonal cell is far from its pure phase."}, "the monoclinic phase's static permittivity normal to the film, with its long axis (when stress-free) at about 55° to the film's normal, its twofold axis at about 55° to the film's normal and the normal within its acute angle": {"r²SCAN+rVV10": -1.4, "r²SCAN": -1.9, "PBEsol": -0.4, "methods_agree_on_the_sign": "yes", "note": "In at least one method the other case's monoclinic cell is far from its pure phase."}}, "r²SCAN+rVV10_structure_of_the_polar_phase": {"cell_A": [[10.298, 0.19, 0.196], [0.167, 9.887, 0.196], [0.167, 0.19, 9.953]], "fractional_positions": {"Ti": "0.9838 0.9966 0.9998; 0.7675 0.4904 0.7498", "Hf": "0.9839 0.9929 0.4992; 0.0152 0.7591 0.7531; 0.0167 0.7593 0.2507; 0.9832 0.4923 0.9970; 0.9825 0.4931 0.5025; 0.0142 0.2576 0.7525; 0.0165 0.2580 0.2525; 0.7666 0.9872 0.7505; 0.7675 0.9896 0.2462; 0.7355 0.7597 0.0007; 0.7336 0.7586 0.5003; 0.7663 0.4875 0.2495; 0.7339 0.2598 0.9983; 0.7335 0.2625 0.5037; 0.4853 0.9913 0.9973; 0.4852 0.9927 0.4990; 0.5165 0.7556 0.7495; 0.5171 0.7578 0.2516; 0.4857 0.4925 0.9980; 0.4846 0.4928 0.4995; 0.5184 0.2601 0.7517; 0.5176 0.2579 0.2517; 0.2644 0.9888 0.7499; 0.2656 0.9879 0.2486; 0.2302 0.7622 0.0017; 0.2325 0.7604 0.5008; 0.2646 0.4887 0.7491; 0.2654 0.4882 0.2474; 0.2334 0.2579 0.9979; 0.2327 0.2608 0.5011", "O": "0.8698 0.8507 0.8750; 0.8805 0.8503 0.6235; 0.8701 0.8530 0.3745; 0.8855 0.8544 0.1198; 0.9314 0.5827 0.8086; 0.8098 0.5834 0.5729; 0.9331 0.5859 0.3155; 0.8143 0.5858 0.0671; 0.8664 0.3583 0.8726; 0.8778 0.3518 0.6275; 0.8717 0.3520 0.3768; 0.8819 0.3479 0.1226; 0.9365 0.0830 0.8198; 0.8143 0.0872 0.5681; 0.9353 0.0847 0.3125; 0.8194 0.0829 0.0591; 0.6190 0.8885 0.8719; 0.6320 0.8963 0.6244; 0.6198 0.8958 0.3722; 0.6330 0.8958 0.1234; 0.6890 0.6503 0.8107; 0.5597 0.6658 0.5594; 0.6875 0.6617 0.3157; 0.5633 0.6628 0.0618; 0.6223 0.3967 0.8712; 0.6330 0.4011 0.6280; 0.6195 0.3952 0.3744; 0.6319 0.3961 0.1243; 0.6867 0.1602 0.8174; 0.5627 0.1645 0.5636; 0.6892 0.1632 0.3151; 0.5647 0.1607 0.0642; 0.3693 0.8515 0.8757; 0.3803 0.8502 0.6251; 0.3712 0.8522 0.3763; 0.3809 0.8500 0.1243; 0.4343 0.5830 0.8094; 0.3118 0.5848 0.5640; 0.4354 0.5833 0.3100; 0.3130 0.5854 0.0624; 0.3710 0.3522 0.8764; 0.3804 0.3503 0.6250; 0.3706 0.3524 0.3760; 0.3815 0.3495 0.1237; 0.4364 0.0837 0.8108; 0.3125 0.0846 0.5632; 0.4354 0.0839 0.3109; 0.3140 0.0844 0.0631; 0.1133 0.9003 0.8786; 0.1301 0.8969 0.6268; 0.1191 0.8956 0.3741; 0.1286 0.8991 0.1246; 0.1852 0.6639 0.8167; 0.0612 0.6637 0.5639; 0.1880 0.6637 0.3143; 0.0624 0.6597 0.0656; 0.1175 0.3944 0.8728; 0.1297 0.3972 0.6252; 0.1180 0.3963 0.3735; 0.1305 0.3917 0.1231; 0.1897 0.1662 0.8112; 0.0609 0.1635 0.5644; 0.1872 0.1630 0.3144; 0.0601 0.1522 0.0580"}}, "notes_on_the_results": {"doubts": ["In every method the tetragonal cell has distorted with the cell's own period, and only 20 to 33% of the Hf and Zr that could have eight bonds keep them. That can halve its permittivity.", "The tetragonal phase's ions don't respond linearly to fields of ±1 MV/cm in r²SCAN+rVV10, so its linear values may hold only for much smaller ones.", "In every method the monoclinic cell lies 36 to 41% of the way from the pure phase to the tetragonal phase, so its permittivity can be far from an undistorted one's."]}, "run_times": ["one phase's search with PET-MAD, and its r²SCAN+rVV10 relaxations in our DFT code, 3 runs (96 atoms): 227 to 421 s each on 4 vCPUs (AMD EPYC).", "one phase's search with PET-MAD, and its r²SCAN+rVV10 relaxations in our DFT code, 3 runs (96 atoms): 167 to 474 s each on 8 vCPUs (AMD EPYC).", "one phase's r²SCAN+rVV10 relaxations in our DFT code as a clamped film, with starts and steps from PET-MAD, 3 runs (96 atoms): 142 to 1,070 s each on 8 vCPUs (Intel Xeon).", "r²SCAN+rVV10 relaxations and responses to fields and strains, for 3 phases, in our DFT code (96 atoms): 3,768 s on 16 vCPUs (AMD EPYC).", "the phases relaxed again in r²SCAN, in our DFT code, with steps from PET-MAD (96 atoms): 465 s on 8 vCPUs (Intel Xeon).", "r²SCAN relaxations and responses to fields and strains, for 3 phases, in our DFT code (96 atoms): 4,324 s on 16 vCPUs (Intel Xeon).", "the phases relaxed again in PBEsol, in our DFT code, with steps from PET-MAD (96 atoms): 277 s on 8 vCPUs (Intel Xeon).", "PBEsol relaxations and responses to fields and strains, for 3 phases, in our DFT code (96 atoms): 2,557 s on 16 vCPUs (Intel Xeon).", "the phases relaxed again in LDA, in our DFT code, with steps from PET-MAD (96 atoms): 1,178 s on 8 vCPUs (Intel Xeon).", "LDA relaxations and responses to fields and strains, for 2 phases, in our DFT code (96 atoms): 1,092 s on 16 vCPUs (AMD EPYC).", "HSE06 single points in our DFT code, with a search for lower electronic states (96 atoms): 1,210 s on 16 vCPUs (Intel Xeon)."]}